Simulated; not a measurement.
{"formula": "In2Ge2O7", "space_group": "Fd-3m", "property": "surface energy and band edges", "of": {"face": "(1 1 1)", "terminations": ["3 O, with O at 0.26 Å beneath it as cut", "3 O, with InGe3 at 0.44 Å beneath it as cut"]}, "method": {"name": "r²SCAN on a slab", "program": "dft"}, "notes": ["The cut breaks 9.7 In–O (2.11 to 2.40 Å) and 7.3 Ge–O (1.88 Å) bonds per nm², for the two new faces together.", "The slab's two sides differ, so its energy and stress are their means, and any pair of numbers is in the order of the terminations.", "The slab is bare and stoichiometric. A learned potential (PET-OMat) chose its cut.", "The remaining notes are on the crystal's structure and ground state.", "The gap of an oxide of Zn, Cd, In or tetravalent Sn in r²SCAN is often half the real one."], "caution": "Some of these results are doubtful; see the notes after them.", "structure": {"origin_choice": 2, "cell": {"a": 9.738}, "sites": [["In", "16c", 0, 0, 0], ["Ge", "16d", 0.5, 0.5, 0.5], ["O", "8a", 0.125, 0.125, 0.125], ["O", "48f", 0.4214, 0.125, 0.125]], "relaxed_in": "r²SCAN", "starting_structure": "a calculated one from the Materials Project", "slab": {"atoms": 66, "thickness_A": 16.9, "surface_cell": {"a": 6.89, "b": 6.89, "gamma": 120.0}}}, "values": {"mean_surface_energy_J_per_m2": null, "ionisation_energy_eV": null, "electron_affinity_eV": null}, "ground_state": {"method": "r²SCAN", "program": "dft", "energy_above_hull_meV_per_atom": 0, "magnetic_order": "none"}, "notes_on_the_results": {"notes": ["As cut, the slab has an electric field inside, from a polar cut or from charge that passes between its sides, and it wasn't relaxed. Another termination of this face needn't have one. Such a field tilts a slab's levels, and makes its energy depend on its thickness. So its figures are unreliable, and none is given as a value."], "on_the_method": {"known_error": "None applies, since it gives no value."}}, "run_times": {"this_property": ["The learned potential PET-OMat, first guess at the structure, which DFT may not use (22 atoms): 11 s on 4 vCPUs (AMD EPYC).", "The learned potential PET-OMat, screening and relaxations of candidate slabs, 6 runs: from 12 s (at most 128 atoms) to 8.0 min (at most 200 atoms, 2 faces) on 16 vCPUs, summing to 25 min.", "r²SCAN relaxation in a fixed cell, 5 runs (cell with vacuum): from 44 s (66 atoms, 6 k-points, 6 steps) to 13 min (176 atoms, 18 k-points, 7 steps) on 16 vCPUs, summing to 23 min.", "r²SCAN single point, 17 runs: from 8 s (22 atoms, 78 k-points) to 15 min (198 atoms, 32 k-points, cell with vacuum) on 16 vCPUs, summing to 68 min.", "r²SCAN single point, 4 runs: from 12 s (22 atoms, 45 k-points) to 55 s (66 atoms, 4 k-points, cell with vacuum) on 4 vCPUs, summing to 2.3 min.", "r²SCAN single point with band energies, 2 runs (cell with vacuum): 97 s (110 atoms, 9 k-points, bands at 14 k-points) and 17 min (176 atoms, 32 k-points, bands at 15 k-points) on 16 vCPUs (AMD EPYC).", "r²SCAN single point with band energies, 2 runs (22 atoms, bands at 1 k-point): 6 s (3×3×3 k-mesh) and 9 s (4×4×4 k-mesh) on 4 vCPUs (AMD EPYC).", "HSE06 single point with band energies (22 atoms, 4×4×4 k-mesh, bands at 1 k-point): 55 s on 16 vCPUs (Intel Xeon).", "HSE06 single point (66 atoms, 4 k-points, cell with vacuum): 12 min on 16 vCPUs (AMD EPYC).", "HSE06 single point, unfinished (110 atoms, 9 k-points, cell with vacuum): 5.0 h on 32 vCPUs (AMD EPYC).", "Together these used 199 vCPU-hours.", "These runs were for 5 cuts of its faces together."]}}